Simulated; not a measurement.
{"formula": "KGdTe2", "space_group": "R-3m", "property": "altermagnetism and spin splitting", "method": {"name": "r²SCAN+rVV10", "program": "dft", "known_error": "Its classing of a given order agreed with a second analysis for all 137 antiferromagnets in our tests, so it is as sure as the calculated order and structure."}, "notes": ["These values belong to the calculated collinear order, which may well not be the real one, and another order would have others.", "The values leave out spin–orbit coupling.", "The remaining notes are on the crystal's structure and ground state.", "The gap in r²SCAN+rVV10 is typically 20 to 30% too narrow, by our tests.", "With spin–orbit coupling a gap in r²SCAN+rVV10 is usually too narrow, so it needn't be nearer the real one than the gap without.", "r²SCAN+rVV10 can choose the wrong magnetic order, or give one to a crystal that really has none."], "values": {"is_altermagnet": false, "largest_spin_moment_within_a_sphere_μB": 7.03}, "structure": {"cell": {"a": 4.501, "c": 24.287}, "sites": [["K", "3a", 0, 0, 0], ["Gd", "3b", 0, 0, 0.5], ["Te", "6c", 0, 0, 0.2378]], "relaxed_in": "r²SCAN+rVV10", "starting_structure": "a measured one from the Crystallography Open Database"}, "ground_state": {"method": "r²SCAN+rVV10", "program": "dft", "energy_above_hull_meV_per_atom": 0, "magnetic_order": "antiferromagnetic"}, "notes_on_the_results": {"notes": ["In the calculated order, spins are opposed in 2/3 of the Gd–Gd pairs at 4.50 Å. The real crystal's pattern can be another.", "It isn't an altermagnet, since a translation takes one spin's atoms to the other's, which makes the two spins' bands the same at every k-point. None of the orders that were searched is one."]}}